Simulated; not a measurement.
{"formula": "K3AuSe13", "space_group": "P2/c", "property": "Bader charges", "method": {"name": "r²SCAN+rVV10, with Bader's analysis of the density", "program": "our DFT code", "known_error": "In our tests on over 100 crystals, our DFT code's and VASP's mean charges of an element differed by 0.01 e in the median, and by about 0.3 e at most, in perchlorates, where our DFT code's match a calculation with all the electrons."}, "notes": ["Sites are numbered by element in the order of the structure's list, and are given only where an element's atoms differ by 0.05 e or more.", "A Bader charge is not an oxidation state: in a salt it's usually smaller, and in an alloy it also counts how the atoms share the space.", "Our own script averages the atoms' charges, and gives any maximum of the density on a bond between two like atoms of a non-metal or metalloid to those atoms.", "The values leave out spin–orbit coupling."], "caution": "The crystal's structure or ground state is in some doubt; see the notes after the results.", "values": {"mean_charges_e": {"K": 0.82, "Au": 0.15, "Se": -0.2}, "charges_of_unlike_sites_e": {"Se1": -0.02, "Se2": -0.13, "Se3": -0.09, "Se4": -0.58, "Se5": -0.06, "Se6": -0.24, "Se7": -0.19}, "mean_basin_volumes_Å3": {"K": 21.1, "Au": 24.8, "Se": 30.8}}, "structure": {"cell": {"a": 14.869, "b": 4.859, "c": 13.544, "beta": 94.07}, "sites": [["K", "2e", 0, 0.3277, 0.25], ["K", "4g", 0.2778, 0.299, 0.1615], ["Au", "2b", 0.5, 0.5, 0], ["Se", "2f", 0.5, 0.9052, 0.25], ["Se", "4g", 0.0684, 0.1737, 0.5834], ["Se", "4g", 0.1447, 0.422, 0.4638], ["Se", "4g", 0.1517, 0.1959, 0.7377], ["Se", "4g", 0.2648, 0.1307, 0.4198], ["Se", "4g", 0.3786, 0.1881, 0.5489], ["Se", "4g", 0.4113, 0.3889, 0.8411]], "relaxed_in": "r²SCAN+rVV10", "starting_structure": "a measured one from the Crystallography Open Database"}, "ground_state": {"method": "r²SCAN+rVV10", "program": "our DFT code", "energy_above_hull_meV_per_atom": 0, "magnetic_order": "none"}, "notes_on_the_results": {"notes": ["The remaining notes are on the crystal's structure and ground state.", "At its size, the gap in r²SCAN+rVV10 is typically 20 to 40% too narrow, by our tests, and can be under half the real one."]}, "run_times": {"this_property": ["Our DFT code, r²SCAN+rVV10 single point with Bader charges (34 atoms, 48 k-points): 51 s on 16 vCPUs (AMD EPYC)."]}}